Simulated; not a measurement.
{"formula": "CaVO2", "space_group": "R-3m", "property": "refractive index and optical absorption", "method": {"name": "r²SCAN+U by independent particles, moved to HSE06's gap, without excitons, local fields, phonons or spin–orbit coupling", "program": "dft", "known_error": "We have no test on magnets, and in our tests on 54 other crystals with direct gaps over 1.2 eV, it missed the refractive index measured below the gap by 3% on average."}, "notes": ["In a magnet one shift for all transitions is crude, and those within an ion's own shell, which colour many such crystals, are missing. Its magnetic order, with its orbitals, has less symmetry than the given structure, and so adds to any difference between polarisations. Domains, or warmth, would average that part out.", "The onsets share the error of HSE06's gap. In our tests on seven magnetic oxides of Ti or V, HSE06's gap was 0.9 to 2.2 eV wider than the measured one.", "The remaining notes are on the crystal's structure and ground state.", "In our tests on oxides, the gap in r²SCAN with a U missed measured ones by 0.5 eV on average, and was about as often too wide as too narrow.", "r²SCAN+U can choose the wrong magnetic order, or give one to a crystal that really has none."], "caution": "Some of these results are doubtful; see the notes after them.", "structure": {"cell": {"a": 3.23, "c": 15.419}, "sites": [["Ca", "3a", 0, 0, 0], ["V", "3b", 0, 0, 0.5], ["O", "6c", 0, 0, 0.2422]], "relaxed_in": "r²SCAN+U (U = 1 eV on V)", "starting_structure": "a calculated one from the Open Quantum Materials Database"}, "values": {"refractive_index_at_long_wavelengths": 2.13, "electronic_permittivity": 4.52, "refractive_index_at_589_nm": 2.21, "refractive_index_at_589_nm_by_polarisation": {"across c": 2.18, "along c": 2.27}, "birefringence_at_long_wavelengths": 0.083, "birefringence_at_589_nm": 0.104, "abbe_number": 18, "onset_of_direct_absorption_at_1_per_μm_eV": 3.42, "onset_above_band_gap_eV": 0.12, "onset_of_direct_absorption_at_10_per_μm_eV": 4.1, "direct_absorption_at_589_nm_per_μm": 0, "efficiency_of_an_ideal_solar_cell_0.5_μm_thick_by_direct_absorption_percent": 1.6}, "ground_state": {"method": "r²SCAN+U", "program": "dft", "energy_above_hull_meV_per_atom": 26, "magnetic_order": "antiferromagnetic"}, "notes_on_the_results": {"notes": ["Every transition is moved up by 0.80 eV, which makes the least direct gap 3.37 eV, as in HSE06. The band gap in HSE06 is 3.30 eV, and without phonons nothing is absorbed between the two.", "The transition across r²SCAN+U's least direct gap is weak: its Kane energy 2|p|²/m is 0.10 eV, as a mean over polarisations (0.14 across c and 0.01 along c). That is summed over the 2 transitions within about 0.03 eV of the lowest. The first transition at that point whose mean Kane energy is 1 eV or more lies 0.78 eV higher.", "Some polarisation reaches 1 per μm at 3.37 eV, and at 3.58 eV all of them do, a spread of 0.20 eV. By axis, it is first reached at 3.40 eV across c and 3.56 eV along c.", "Up to 10 eV, the mean ε₂, smoothed, has a peak of 6.8 at 4.4 eV.", "The order of its spins splits polarisations that the given structure makes alike, so the spread of the onsets is unsure, and the birefringence may owe something to that order.", "The remaining notes are on the crystal's structure and ground state.", "The lowest calculated mixture of competing phases rests on the fitted energy of V, with which that metal's compounds are usually off by 0.1 eV for each of its atoms, and seldom by over 0.3. Alloys and other metal-rich compounds of V are left out in r²SCAN+U, and one of them might lower the mixture.", "In rougher runs, whose k-points may differ, another magnetic order has nearly the lowest one's energy, and a gap in r²SCAN+U that is about 0.3 eV narrower.", "A non-collinear magnetic order, of which none was calculated, is likely to be lower.", "In its magnetic order, a distortion strains the crystal by up to 0.4% and shifts atoms by up to 0.03 Å, which is averaged out in the structure that is given."]}, "run_times": {"this_property": ["HSE06 single point with band energies (16 atoms, 48 k-points, bands at 6 k-points, spin-polarised): 4.9 min on 16 vCPUs (Intel Xeon).", "r²SCAN+U single point with independent-particle optics, 2 runs (16 atoms, 256 k-points, spin-polarised): 21 s (1 k-point for the optics, 65 empty bands) and 23 min (83 empty bands) on 16 vCPUs.", "Together these used 7.6 vCPU-hours."]}}